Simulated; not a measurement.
{"formula": "KSrPd4", "space_group": "F-43m", "property": "optical response and colour of a metal", "method": {"name": "r²SCAN", "program": "dft", "known_error": "In our tests on 21 metals, its reflectance near 633 nm missed the measured one by 4 percentage points in the median, but by 19 to 28 in copper, TiN and AuAl₂, and in an earlier test by 38 in VN."}, "notes": ["The spectrum is that of independent particles, without local fields or spin–orbit coupling. The free electrons' damping isn't calculated, but taken as 0.1 eV. The transitions between bands are smeared by 0.1 eV, and their lifetimes, which would smooth peaks and dips, are left out.", "A reflectance is a flat surface's at normal incidence, and the colour is that of its mirror reflection in daylight. They and ε are means over polarisations. The film is free-standing and has that mean ε, and the sunlight is AM1.5G. The sphere is far smaller than the wavelength, and a value for a range is a mean over photon energy. The dip is the lowest clear local minimum from 390 to 750 nm, and its place is only rough.", "The lowest plasmon is taken as the first energy at which ε₁ rises through zero with an ε₂ under 2, or under 5 if that zero is sharp. The strongest peak of energy loss can lie far higher. Over 8 eV ε₁ often grazes zero, so the plasmon can be many eV wide, and another zero could have counted. Its energy hasn't been tested against measurement."], "values": {"unscreened_plasma_energy_of_free_electrons_eV": 3.64, "lowest_plasmon_eV": 8.51, "interband_onset_eV": null, "reflectance_percent": {"450 nm": 52, "550 nm": 52, "633 nm": 55, "650 nm": 58}, "permittivity_at_633_nm": {"ε1": -4.2, "ε2": 15}, "dip_in_reflectance": {"wavelength_nm": 580, "reflectance_percent": 50}, "interband_ε2": {"0.5 eV": 14, "0.75 eV": 10, "1 eV": 17, "1.25 eV": 22, "1.5 eV": 28, "2 eV": 14, "3 eV": 8.2, "5 eV": 4.7}, "plasmonic_quality_−ε1/ε2_at_633_nm": 0.29, "colour_CIELAB": {"L*": 78, "a*": -1, "b*": 0, "C*": 1}, "sunlight_absorbed_by_an_opaque_piece_percent": 46, "daylight_through_a_10_nm_film_percent": 29, "absorption_of_a_small_sphere_in_water_um2_per_um3": {"400 to 700 nm": 22, "700 to 1350 nm": 4.8}, "mean_interband_ε2_from_800_to_2500_nm": 18}, "structure": {"cell": {"a": 7.825}, "sites": [["K", "4a", 0, 0, 0], ["Sr", "4c", 0.25, 0.25, 0.25], ["Pd", "16e", 0.6249, 0.6249, 0.6249]], "relaxed_in": "r²SCAN", "starting_structure": "a calculated one from the Open Quantum Materials Database"}, "ground_state": {"method": "r²SCAN", "program": "dft", "energy_above_hull_meV_per_atom": 0, "magnetic_order": "none"}, "notes_on_the_results": {"notes": ["The mean ε₁ first rises through zero at 0.77 eV, but with an ε₂ of 14 that is too damped to count as a plasmon. The lowest zero that is sharp, or has little loss, is the plasmon at 8.51 eV.", "Up to 8 eV, the mean ε₂ of the transitions between bands has local peaks of 32 at 1.6 eV and 5.2 at 5.8 eV. It is already over 1 at 0.3 eV, the lowest energy that is looked at, so no onset is given. A clear window, in which it stays under 1 just above the plasmon, is looked for only where the plasmon lies under 5 eV.", "The absorption of a small sphere of it in water has no strong, clear peak between 0.5 and 5 eV, but rises to 85 μm² per μm³ by 5 eV. The sphere's plasmon needs ε₁ near −3.5 and a small ε₂."]}, "run_times": {"this_property": ["r²SCAN single point with independent-particle optics (6 atoms, 8×8×8 k-mesh, 106 bands, k·p interpolation between the k-points): 45 s on 4 vCPUs (Intel Xeon)."]}}